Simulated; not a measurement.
{"formula": "Li20Si3P3S23Cl", "space_group": "Pm", "property": "relaxed structure and formation energy", "method": {"name": "r²SCAN", "program": "dft", "known_error": "On compounds other than oxides and halides in our tests, it missed measured formation enthalpies by 0.06 eV per atom and volumes by 1.6% on average. Its competing phases and elements may have used any of our builds. Put on one zero, their energies agreed within 0.13 meV per atom in nine of ten, but about one magnetic run in fifty ended in another state."}, "notes": ["The hull is built from a list of measured and predicted phases of these elements, in the same method. Most of those were relaxed by a learned potential and then loosely by DFT, which in a few left the potential's cell as it was.", "A label such as Li1 counts that element's sites, in the structure's order.", "The relaxed crystal is itself among the listed phases, one from the Materials Project.", "The gap in r²SCAN is typically 20 to 30% too narrow, by our tests."], "caution": "Some of these results are doubtful; see the notes after them.", "structure": {"cell": {"a": 8.766, "b": 8.8, "c": 12.642, "beta": 90.47}, "sites": [["Li", "1a", 0, 0, 0], ["Li", "1a", 0.0287, 0, 0.4769], ["Li", "1b", 0.5194, 0.5, 0.8565], ["Li", "1b", 0.4991, 0.5, 0.3544], ["Li", "2c", 0.2472, 0.2611, 0.417], ["Li", "2c", 0.2731, 0.1802, 0.166], ["Li", "2c", 0.2648, 0.2466, 0.9198], ["Li", "2c", 0.3515, 0.2224, 0.6736], ["Li", "2c", 0.7437, 0.1876, 0.188], ["Li", "2c", 0.7619, 0.2403, 0.7214], ["Li", "2c", 0.7647, 0.2404, 0.9532], ["Li", "2c", 0.7745, 0.2612, 0.4305], ["Si", "1a", 0.0097, 0, 0.237], ["Si", "1a", 0.0248, 0, 0.7517], ["Si", "1a", 0.5148, 0, 0.9262], ["P", "1b", 0.0103, 0.5, 0.4258], ["P", "1b", 0.5073, 0.5, 0.1029], ["P", "1b", 0.5132, 0.5, 0.602], ["S", "1a", 0.202, 0, 0.6433], ["S", "1a", 0.2209, 0, 0.3276], ["S", "1a", 0.3059, 0, 0.0098], ["S", "1a", 0.7013, 0, 0.0329], ["S", "1a", 0.8091, 0, 0.3372], ["S", "1b", 0.1952, 0.5, 0.3285], ["S", "1b", 0.3169, 0.5, 0.0072], ["S", "1b", 0.3255, 0.5, 0.6949], ["S", "1b", 0.7055, 0.5, 0.0175], ["S", "1b", 0.7117, 0.5, 0.6868], ["S", "1b", 0.8146, 0.5, 0.3363], ["S", "2c", 0.0175, 0.3084, 0.519], ["S", "2c", 0.5036, 0.3137, 0.2006], ["S", "2c", 0.5085, 0.3028, 0.5118], ["S", "2c", 0.5261, 0.1989, 0.8311], ["S", "2c", 0.997, 0.2024, 0.8363], ["S", "2c", 1.0058, 0.1997, 0.1448], ["Cl", "1a", 0.8185, 0, 0.6423]], "relaxed_in": "r²SCAN", "before_relaxation": {"source": "a calculated one from the Materials Project", "space_group": "Pm", "cell": {"a": 8.898, "b": 8.772, "c": 12.793, "beta": 90.16}, "sites": [["Li", "1a", 0, 0, 0], ["Li", "1a", 0.0203, 0, 0.4757], ["Li", "1b", 0.5087, 0.5, 0.8607], ["Li", "1b", 0.5098, 0.5, 0.3563], ["Li", "2c", 0.2467, 0.2626, 0.4303], ["Li", "2c", 0.2486, 0.2215, 0.1917], ["Li", "2c", 0.2566, 0.2434, 0.931], ["Li", "2c", 0.3508, 0.2184, 0.6803], ["Li", "2c", 0.7348, 0.1807, 0.1859], ["Li", "2c", 0.7515, 0.2377, 0.7291], ["Li", "2c", 0.7572, 0.2397, 0.9542], ["Li", "2c", 0.7697, 0.2599, 0.427], ["Si", "1a", 0.0026, 0, 0.2365], ["Si", "1a", 0.0192, 0, 0.7544], ["Si", "1a", 0.5033, 0, 0.9325], ["P", "1b", 0.0035, 0.5, 0.4241], ["P", "1b", 0.5041, 0.5, 0.1071], ["P", "1b", 0.5111, 0.5, 0.6034], ["S", "1a", 0.1932, 0, 0.6442], ["S", "1a", 0.2084, 0, 0.3292], ["S", "1a", 0.3009, 0, 0.0186], ["S", "1a", 0.6943, 0, 0.0336], ["S", "1a", 0.8025, 0, 0.3362], ["S", "1b", 0.194, 0.5, 0.3311], ["S", "1b", 0.3122, 0.5, 0.0155], ["S", "1b", 0.3234, 0.5, 0.6939], ["S", "1b", 0.6976, 0.5, 0.0195], ["S", "1b", 0.706, 0.5, 0.688], ["S", "1b", 0.8142, 0.5, 0.3321], ["S", "2c", 0.0087, 0.3084, 0.5172], ["S", "2c", 0.5015, 0.3124, 0.204], ["S", "2c", 0.5075, 0.3015, 0.5135], ["S", "2c", 0.5174, 0.2002, 0.8362], ["S", "2c", 0.9916, 0.2037, 0.8388], ["S", "2c", 0.9947, 0.2003, 0.1439], ["Cl", "1a", 0.8138, 0, 0.6465]]}}, "values": {"formation_energy_eV_per_atom": -1.181, "energy_above_hull_meV_per_atom": 50, "cohesive_energy_eV_per_atom": 3.68, "band_gap_eV": 2.65, "gap_is_direct": false, "least_direct_gap_eV": 2.7, "density_g_per_cm3": 1.85, "volume_Å3_per_atom": 19.5, "magnetic_order": "none", "dimensions_of_bonding": 3, "is_polar": true, "nearest_neighbours_Å": {"P–S": 2.03, "Si–S": 2.08, "Si–Cl": 2.27, "Li–S": 2.36}, "neighbours": {"Li1, Li3 and Li4": "6 S at 2.54 to 2.78 Å [LiS₆ octahedron, angles 78 to 103°]", "Li2": "5 S at 2.54 to 2.77 Å and 1 Cl at 2.80 Å [LiS₅Cl octahedron, angles 77 to 102°]", "Li5 and Li8": "4 S at 2.38 to 2.60 Å [LiS₄, with angles of 82 to 141°]", "Li6 and Li9": "4 S at 2.36 to 2.63 Å [LiS₄, with angles of 87 to 148°]", "Li7": "4 S (1 at 2.48, 1 at 2.53 and 2 at 2.59 Å) [LiS₄, with angles of 86 to 127°]", "Li10": "3 S (1 at 2.37, 1 at 2.52 and 1 at 2.53 Å) and 1 Cl at 2.39 Å [LiS₃Cl, with angles of 87 to 145°]", "Li11": "5 S (4 at 2.41 to 2.61 and 1 at 3.22 Å), 3 Li (1 at 2.93 and 2 at 3.01 Å) and 1 Si at 3.06 Å", "Li12": "4 S at 2.43 to 2.60 Å [LiS₄, with angles of 87 to 126°]", "Si1 and Si3": "4 S at 2.11 to 2.18 Å [SiS₄ tetrahedron]", "Si2": "3 S (1 at 2.08 and 2 at 2.09 Å) and 1 Cl at 2.27 Å [SiS₃Cl tetrahedron, angles 101 to 117°]", "P1, P2 and P3": "4 S at 2.03 to 2.08 Å", "S1": "1 Si at 2.08 Å and 3 Li (2 at 2.38 and 1 at 2.58 Å)", "S2, S3, S4, S5 and S15": "1 Si at 2.11 to 2.18 Å and 5 Li at 2.41 to 2.68 Å", "S6, S7, S8, S9 and S13": "1 P at 2.03 to 2.05 Å and 3 Li at 2.37 to 2.68 Å", "S10, S11 and S12": "1 P at 2.04 to 2.06 Å and 3 Li (2 at 2.37 to 2.44 and 1 at 2.74 to 2.78 Å)", "S14": "1 P at 2.08 Å and 4 Li at 2.57 to 2.64 Å", "S16": "1 Si at 2.09 Å and 4 Li at 2.53 to 2.73 Å", "S17": "1 Si at 2.11 Å and 4 Li (3 at 2.36 to 2.54 and 1 at 3.22 Å)", "Cl": "1 Si at 2.27 Å and 3 Li (2 at 2.39 and 1 at 2.80 Å)"}, "shortest_distances_of_other_pairs_Å": {"Li–Si": 2.92}, "lowest_mixture_of_other_formulas": [{"formula": "Li4SiS4", "space_group": "P-42_1c", "share_of_atoms": 0.36, "formation_energy_eV_per_atom": -1.344, "structure_is_by_analogy": true}, {"formula": "Li3PS4", "space_group": "Pmn2_1", "share_of_atoms": 0.267, "formation_energy_eV_per_atom": -1.08, "structure_is_from": "OQMD"}, {"formula": "Li15P4S16Cl3", "space_group": "I-43d", "share_of_atoms": 0.253, "formation_energy_eV_per_atom": -1.243, "structure_is_from": "OQMD"}, {"formula": "Li2SiS3", "space_group": "Cmc2_1", "share_of_atoms": 0.12, "formation_energy_eV_per_atom": -1.208, "structure_is_from": "the Materials Project"}], "energy_above_that_mixture_meV_per_atom": 50}, "notes_on_the_results": {"notes": ["DFT reaches this structure both by itself and after a learned potential has taken the relaxation's first steps. No distortion of lower symmetry was looked for, except any that an order of spins or orbitals brings, so the crystal may be unstable against one.", "The crystal's relaxation moved far from the starting structure.", "Through its 3 to 6 S and 0 to 1 Cl, each Li shares faces with 0 to 2 Li, edges with 1 to 8 Li, 0 to 2 Si and 0 to 2 P, and corners with 0 to 9 Li (Li–S/Cl–Li 75 to 164°), 0 to 2 Si and 0 to 2 P. Through its 4 S, Si1 shares edges with 6 Li, and corners with 6 Li. Through its 3 S and 1 Cl, Si2 shares edges with 4 Li, and corners with 6 Li. Through its 4 S, Si3 shares edges with 4 Li, and corners with 12 Li. Through its 4 S, P1 shares edges with 4 Li, and corners with 4 Li. Through its 4 S, P2 shares edges with 2 Li, and corners with 8 Li. Through its 4 S, P3 shares edges with 4 Li, and corners with 6 Li.", "The formation energy is relative to bcc Li, diamond Si, black P (measured enthalpies usually start from red P or else from white P, which lies higher), orthorhombic S₈ and Cl₂ molecules.", "Learned potentials relaxed some other structures of this formula and put them higher, and DFT didn't calculate them, so one may still be lower.", "No moments survive from a start with parallel spins.", "The band gap is indirect, from the zone-boundary point k = (0, 0, 0.5) to Γ. At their nearest, the two edges' k-points lie 0.25 Å⁻¹ apart. The least direct gap lies at Γ. Here k is in the reciprocal axes of the conventional cell."]}, "run_times": {"relaxation_and_ground_state": ["The learned potential PET-MAD, first guess at the structure, which DFT may not use (50 atoms): 19 s on 4 vCPUs (AMD EPYC).", "r²SCAN single point, 3 runs (50 atoms): from 22 s (12 k-points, spin-polarised) to 32 s (36 k-points) on 16 vCPUs (Intel Xeon), summing to 78 s.", "r²SCAN relaxation, 2 runs (50 atoms): 18 s (12 k-points, 5 steps) and 18 s (8 k-points, 7 steps) on 16 vCPUs (Intel Xeon).", "r²SCAN single point with band energies, 2 runs (50 atoms, 12 k-points): 33 s (bands at 16 k-points) and 56 s (bands at 49 k-points) on 16 vCPUs (Intel Xeon).", "Together these used 55 vCPU-minutes."]}}